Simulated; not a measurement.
{"formula": "Ta5Al3", "space_group": "Cmmm", "property": "relaxed structure and formation energy", "method": {"name": "r²SCAN", "program": "dft", "known_error": "On alloys and other crystals with few anions or none in our tests, it missed measured formation enthalpies by 0.05 eV per atom and volumes by 1.5% on average. Its competing phases and elements may have used any of our builds. Put on one zero, their energies agreed within 0.13 meV per atom in nine of ten, but about one magnetic run in fifty ended in another state."}, "notes": ["A learned potential took the relaxation's first steps, and DFT finished it. No distortion of lower symmetry was looked for, except any that an order of spins or orbitals brings, so the crystal may be unstable against one.", "The values with spin–orbit coupling rest on a further run, with no atom moved. All the others leave it out.", "The hull is built from a list of measured and predicted phases of these elements, in the same method. Most of those were relaxed by a learned potential and then loosely by DFT, which in a few left the potential's cell as it was.", "In our tests the cohesive energies of 22 transition metals missed by 0.4 eV per atom on average, and a compound carries its elements' errors in proportion.", "The states at the Fermi level are averaged over about 0.1 eV.", "A label such as Ta1 counts that element's sites, in the structure's order.", "The formation energy is relative to bcc Ta and fcc Al."], "structure": {"cell": {"a": 8.578, "b": 8.713, "c": 3.642}, "sites": [["Ta", "2a", 0, 0, 0], ["Ta", "4e", 0.25, 0.25, 0], ["Ta", "4h", 0.2565, 0, 0.5], ["Al", "2b", 0.5, 0, 0], ["Al", "4j", 0, 0.2486, 0.5]], "relaxed_in": "r²SCAN", "before_relaxation": {"source": "a calculated one from the Alexandria database", "space_group": "Cmmm", "cell": {"a": 8.609, "b": 8.754, "c": 3.658}, "sites": [["Ta", "2a", 0, 0, 0], ["Ta", "4e", 0.25, 0.25, 0], ["Ta", "4h", 0.2565, 0, 0.5], ["Al", "2b", 0.5, 0, 0], ["Al", "4j", 0, 0.2484, 0.5]]}}, "values": {"formation_energy_eV_per_atom": -0.237, "energy_above_hull_meV_per_atom": 72, "cohesive_energy_eV_per_atom": 6.56, "band_gap_eV": 0.0, "states_at_fermi_level_per_eV_per_atom": 0.55, "unenhanced_sommerfeld_coefficient_mJ_per_K2_per_mol_of_atoms": 1.29, "density_g_per_cm3": 12.02, "volume_Å3_per_atom": 17.02, "magnetic_order": "none", "formation_energy_with_spin_orbit_eV_per_atom": -0.241, "band_gap_with_spin_orbit_eV": 0.0, "states_at_fermi_level_with_spin_orbit_per_eV_per_atom": 0.57, "dimensions_of_bonding": 3, "is_polar": false, "nearest_neighbours_Å": {"Ta–Al": 2.77}, "neighbours": {"Ta1": "4 Al at 2.83 Å and 10 Ta (4 at 2.86, 4 at 3.06 and 2 at 3.64 Å)", "Ta2": "6 Al (4 at 2.81 and 2 at 3.06 Å) and 6 Ta (4 at 2.84 and 2 at 3.06 Å) [cuboctahedron]", "Ta3": "6 Al (2 at 2.77, 2 at 3.03 and 2 at 3.09 Å) and 6 Ta (4 at 2.84 and 2 at 2.86 Å) [cuboctahedron]", "Al1": "8 Ta (4 at 2.77 and 4 at 3.06 Å) and 4 Al at 2.85 Å [cuboctahedron]", "Al2": "10 Ta at 2.81 to 3.09 Å and 2 Al at 2.85 Å [cuboctahedron]"}, "lowest_mixture_of_other_formulas": [{"formula": "Ta2Al", "space_group": "P4_2/mnm", "share_of_atoms": 0.9, "formation_energy_eV_per_atom": -0.302, "structure_is_from": "the Materials Project"}, {"formula": "TaAl3", "space_group": "I4/mmm", "share_of_atoms": 0.1, "formation_energy_eV_per_atom": -0.369, "structure_is_from": "the Materials Project"}], "energy_above_that_mixture_meV_per_atom": 72}, "notes_on_the_results": {"notes": ["Another structure of this formula, one from Alexandria in space group I4/mcm, lies 28 meV per atom below the crystal. That structure has a formation energy of −0.265 eV per atom and 16.9 Å³ per atom, and is listed with 16 atoms in its primitive cell. On its own mesh of k-points, that structure's gap is zero in r²SCAN.", "No lower state came from starting with parallel spins."]}, "run_times": {"relaxation_and_ground_state": ["The learned potential PET-MAD, first guess at the structure, which DFT may not use (8 atoms): 13 s on 4 vCPUs (Intel Xeon).", "r²SCAN single point, 5 runs (8 atoms): from 6 s (224 k-points, light settings) to 16 s (640 k-points) on 4 vCPUs (Intel Xeon), summing to 53 s.", "r²SCAN relaxation (8 atoms, 252 k-points, 5 steps): 9 s on 16 vCPUs (Intel Xeon).", "r²SCAN single point with band energies (8 atoms, 350 k-points, bands at 272 k-points): 7 s on 16 vCPUs (AMD EPYC).", "r²SCAN single point with density of states (8 atoms, 128 k-points, 1,024-point k-mesh for the density of states): 9 s on 4 vCPUs (Intel Xeon).", "r²SCAN+SOC single point with density of states (8 atoms, 128 k-points, 1,024-point k-mesh for the density of states): 21 s on 16 vCPUs (Intel Xeon).", "Together these used 15 vCPU-minutes."]}}